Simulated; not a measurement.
{"formula": "Tl4HgU3O12", "space_group": "Im-3m", "property": "Bader charges", "method": {"name": "r²SCAN, with Bader's analysis of the density", "program": "our DFT code", "known_error": "In our tests on over 100 crystals, our DFT code's and VASP's mean charges of an element differed by 0.01 e in the median, and by about 0.3 e at most, in perchlorates, where our DFT code's match a calculation with all the electrons."}, "notes": ["Sites are numbered by element in the order of the structure's list, and are given only where an element's atoms differ by 0.05 e or more.", "A Bader charge is not an oxidation state: in a salt it's usually smaller, and in an alloy it also counts how the atoms share the space.", "Our own script averages the atoms' charges, and gives any maximum of the density on a bond between two like atoms of a non-metal or metalloid to those atoms.", "The values leave out spin–orbit coupling.", "The remaining notes are on the crystal's structure and ground state.", "Where empty 5f levels set the gap, that in r²SCAN can be far narrower than a hybrid functional's, and we haven't tested it against measurement.", "With spin–orbit coupling a gap in r²SCAN is usually too narrow, so it needn't be nearer the real one than the gap without."], "structure": {"cell": {"a": 8.677}, "sites": [["Tl", "8c", 0.25, 0.25, 0.25], ["Hg", "2a", 0, 0, 0], ["U", "6b", 0, 0.5, 0.5], ["O", "12d", 0.25, 0, 0.5], ["O", "12e", 0.2758, 0, 0]], "relaxed_in": "r²SCAN", "starting_structure": "a calculated one from the Alexandria database"}, "values": {"mean_charges_e": {"Tl": 0.79, "Hg": 1.17, "U": 2.98, "O": -1.11}, "charges_of_unlike_sites_e": {"O1": -1.16, "O2": -1.05}, "mean_basin_volumes_Å3": {"Tl": 25.5, "Hg": 18.1, "U": 14.0, "O": 13.7}}, "ground_state": {"method": "r²SCAN", "program": "our DFT code", "energy_above_hull_meV_per_atom": 14, "magnetic_order": "none"}, "run_times": {"this_property": ["Our DFT code, r²SCAN single point with Bader charges (20 atoms, 5×5×5 k-mesh): 34 s on 4 vCPUs (Intel Xeon)."]}}